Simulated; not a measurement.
{"formula": "Sr3Pt8Au", "space_group": "R3m", "property": "relaxed structure and formation energy", "method": {"name": "r²SCAN", "program": "our DFT code", "known_error": "On alloys and other crystals with few anions or none in our tests, it missed measured formation enthalpies by 0.05 eV per atom and volumes by 1.5% on average. Its competing phases and elements may have used any of our builds. Put on one zero, their energies agreed within 0.13 meV per atom in nine of ten, but about one magnetic run in fifty ended in another state."}, "notes": ["A learned potential took the relaxation's first steps, and DFT finished it. No distortion of lower symmetry was looked for, except any that an order of spins or orbitals brings, so the crystal may be unstable against one.", "The values with spin–orbit coupling rest on a further run, with no atom moved. All the others leave it out. In our tests on six compounds, our DFT code and VASP differed by 0.01 eV per atom on average in the coupling's effect on the formation energy.", "The hull is built from a list of measured and predicted phases of these elements, in the same method. Most of those were relaxed by a learned potential and then loosely by DFT, which in a few left the potential's cell as it was.", "In our tests the cohesive energies of 22 transition metals missed by 0.4 eV per atom on average, and a compound carries its elements' errors in proportion.", "The states at the Fermi level are averaged over about 0.1 eV.", "A label such as Sr1 counts that element's sites, in the structure's order.", "The formation energy is relative to fcc Sr (ferromagnetic in r²SCAN, unlike the real metal; the moments lower that metal by about 8 meV per Sr atom), fcc Pt and fcc Au.", "Our list of phases has no other structure of this formula, so none was compared."], "values": {"formation_energy_eV_per_atom": -0.744, "energy_above_hull_meV_per_atom": 34, "cohesive_energy_eV_per_atom": 5.26, "band_gap_eV": 0.0, "states_at_fermi_level_per_eV_per_atom": 0.65, "unenhanced_sommerfeld_coefficient_mJ_per_K2_per_mol_of_atoms": 1.54, "density_g_per_cm3": 14.59, "volume_Å3_per_atom": 19.16, "magnetic_order": "none", "formation_energy_with_spin_orbit_eV_per_atom": -0.708, "band_gap_with_spin_orbit_eV": 0.0, "states_at_fermi_level_with_spin_orbit_per_eV_per_atom": 0.66, "dimensions_of_bonding": 3, "is_polar": true, "nearest_neighbours_Å": {"Pt–Pt": 2.7, "Sr–Pt": 3.08, "Pt–Au": 3.09}, "neighbours": {"Sr1": "12 Pt (3 at 3.08, 3 at 3.18 and 6 at 3.24 Å), 3 Au at 3.28 Å and 1 Sr at 3.45 Å", "Sr2": "12 Pt (3 at 3.20, 6 at 3.21 and 3 at 3.23 Å) and 4 Sr (3 at 3.40 and 1 at 3.45 Å)", "Sr3": "12 Pt (6 at 3.13, 3 at 3.23 and 3 at 3.38 Å), 1 Au at 3.27 Å and 3 Sr at 3.40 Å", "Pt1": "6 Pt (3 at 2.70 and 3 at 2.72 Å), 3 Au at 3.18 Å and 3 Sr at 3.18 Å [icosahedron]", "Pt2": "6 Pt at 2.75 Å and 6 Sr (3 at 3.20 and 3 at 3.23 Å) [icosahedron]", "Pt3": "6 Pt at 2.70 to 2.75 Å, 4 Sr (1 at 3.08, 2 at 3.13 and 1 at 3.23 Å) and 2 Au at 3.23 Å [icosahedron]", "Pt4": "6 Pt (2 at 2.71, 1 at 2.72 and 3 at 2.75 Å), 1 Au at 3.09 Å and 5 Sr (2 at 3.21, 2 at 3.24 and 1 at 3.38 Å) [icosahedron]", "Au": "12 Pt (3 at 3.09, 3 at 3.18 and 6 at 3.23 Å) and 4 Sr (1 at 3.27 and 3 at 3.28 Å)"}, "lowest_mixture_of_other_formulas": [{"formula": "SrPt3", "space_group": "R-3m", "share_of_atoms": 0.5, "formation_energy_eV_per_atom": -0.782, "structure_is_from": "OQMD"}, {"formula": "Sr3Pt7Au2", "space_group": "R-3m", "share_of_atoms": 0.5, "formation_energy_eV_per_atom": -0.773, "structure_is_from": "Alexandria"}], "energy_above_that_mixture_meV_per_atom": 34}, "structure": {"cell": {"a": 5.455, "c": 26.766}, "sites": [["Sr", "3a", 0, 0, 0], ["Sr", "3a", 0, 0, 0.1288], ["Sr", "3a", 0, 0, 0.5103], ["Pt", "3a", 0, 0, 0.3161], ["Pt", "3a", 0, 0, 0.8167], ["Pt", "9b", 0.1664, 0.8336, 0.9009], ["Pt", "9b", 0.1679, 0.8321, 0.3988], ["Au", "3a", 0, 0, 0.6323]], "relaxed_in": "r²SCAN", "before_relaxation": {"source": "a calculated one from the Alexandria database", "space_group": "R3m", "cell": {"a": 5.509, "c": 26.902}, "sites": [["Sr", "3a", 0, 0, 0], ["Sr", "3a", 0, 0, 0.1285], ["Sr", "3a", 0, 0, 0.5103], ["Pt", "3a", 0, 0, 0.3161], ["Pt", "3a", 0, 0, 0.8165], ["Pt", "9b", 0.1664, 0.8336, 0.9007], ["Pt", "9b", 0.1676, 0.8324, 0.3987], ["Au", "3a", 0, 0, 0.6324]]}}, "notes_on_the_results": {"notes": ["No lower state came from starting with parallel spins."]}, "run_times": {"relaxation_and_ground_state": ["The learned potential PET-MAD, first guess at the structure, which DFT may not use (12 atoms): 15 s on 4 vCPUs (AMD EPYC).", "Our DFT code, r²SCAN single point, 5 runs (12 atoms): from 12 s (196 k-points, light settings) to 59 s (196 k-points, spin-polarised, light settings) on 4 vCPUs, summing to 3.2 min.", "Our DFT code, r²SCAN relaxation, 2 runs (12 atoms): 9 s (196 k-points, 5 steps) and 18 s (500 k-points, 4 steps) on 16 vCPUs (AMD EPYC).", "Our DFT code, r²SCAN single point with band energies (12 atoms, 196 k-points, bands at 98 k-points): 14 s on 16 vCPUs (AMD EPYC).", "Our DFT code, r²SCAN single point with density of states (12 atoms, 108 k-points, 864-point k-mesh for the density of states): 13 s on 16 vCPUs (AMD EPYC).", "Our DFT code, r²SCAN+SOC single point with density of states (12 atoms, 108 k-points, 864-point k-mesh for the density of states): 31 s on 16 vCPUs (AMD EPYC).", "Together these used 37 vCPU-minutes."]}}